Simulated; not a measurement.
{"reaction": "[HfF₄(OH)₂]²⁻ + HF ⇌ [HfF₅(OH)]²⁻ + H₂O", "what": "Exchange of hydroxide, oxide or water for HF, to give Hf(IV) with 5 × fluoride, at a net charge of −2", "ligand": {"name": "fluoride", "as_a_neutral_molecule": "HF", "SMILES_without_its_movable_protons,_and_with_its_donors_numbered": "[F-:1]"}, "about": "An equilibrium in water at 25 °C and infinite dilution, of the sort that decides what wet etches, cleans and polishes dissolve and keep in solution. A complex here has one central atom, and is given in its lowest form found, with whatever number of bound waters that has. Ions and ligands are crossed to fill series, so many of these species would really precipitate, polymerise or react further, or form too slowly to be seen, and none of that is considered.", "series": ["Exchange of hydroxide, oxide or water for HF, to give M(IV) with 5 × fluoride, at a net charge of −2", "Exchange of hydroxide, oxide or water for L, with a charge of 0, to give Hf(IV) with 5 × L, at a net charge of −2", "Exchange of hydroxide, oxide or water for HF, to give Hf(IV) with n × fluoride, at a net charge of −2", "Exchange of hydroxide, oxide or water for HF, to give Hf(IV) with 5 × fluoride, at a net charge of q"], "method": {"solvent": "There are two models of the water, both inside a continuum. The fuller one gives each solute 12 explicit outer waters, beyond any that are bound to its centre. The other has no outer waters. The continuum has no hydrogen bonds, and hydrates small or highly charged ions too weakly, so without outer waters a reaction that neutralises charge is often too favourable by many powers of ten.", "structures": "The learned potential OrbMol-v2, with a cheap continuum and corrections from DFT, searched the number of bound waters, the donors, the protons' places, the shape and the conformation. The lowest forms were then relaxed in B3LYP-D4 by PySCF, in C-PCM water with SMD's radii, with def2-SVP on H to F, def2-TZVP on heavier atoms (less the main groups' f functions), and diffuse functions on N, chalcogens and halogens. They were ranked by their free energy in ωB97M-V, the main method, less 8 kJ/mol for each bound water, which is our estimate of its gain from outer waters. The lowest was given outer waters, as were any close second and any likely form with one or two more bound waters, which may last only among outer ones. The lowest of those was then taken, by that method and the potential's vibrations, or by DFT's own where those were in doubt. It's used in every method. The model with no outer waters uses the form from which that cluster was begun, which needn't be its own lowest. Except under its clusters, a species is described below as it is with no outer waters.", "outer_waters": "The learned potential searched about 250 arrangements of the outer waters on that form, and B3LYP-D4 relaxed the whole of the likeliest cluster in which the solute keeps its protons and ligands. Its vibrations are from one-sided differences of DFT's forces, less the potential's estimate of their anharmonic error. A solute X has the chemical potential of X(H₂O)₁₂, less that of (H₂O)₁₂ at a twelfth of the liquid's concentration. One minimum so stands for the liquid's many arrangements. Bound waters may come off as it relaxes, which leaves more than 12 outer ones, and those further ones are subtracted at water's own chemical potential. The solute's conformation isn't searched again among the waters, so it may keep an inner hydrogen bond that they would really open. A free ligand, or an ion with only water's ligands, usually has the mean of two or three independent searches. Any CCSD(T) value with outer waters is ωB97M-V's, plus what CCSD(T) changes in the reaction without them, in which each proton is for this counted as H₃O⁺ less H₂O. There is none if a species has another form among the waters.", "free_energies": "All methods share the terms for nuclear motion: a rigid rotor with B3LYP-D4's unscaled harmonic vibrations, from differences of its forces, with Grimme's free-rotor entropy for modes under about 100 cm⁻¹. Small imaginary wavenumbers, which waters' nearly free turns often give, count as real. The terms include the spin's multiplicity and the symmetry number, which for a complex and its clusters is that of its donors on the nearest ideal polyhedron, halved if it's chiral and its ligand isn't. A linear complex has the whole molecule's, if that is larger. Other forms, conformers and orbital degeneracy aren't counted. Solutes are at 1 mol/L, and water is the pure liquid.", "stand_ins": "So it searched again, with a closed-shell element standing in for the centre, for the forms and outer waters of [HfF₄(OH)₂]²⁻, and for the forms and outer waters of [HfF₅(OH)]²⁻. DFT relaxed both results with the real element, and the second was taken if it was clearly lower or a new form.", "energies": "Final energies are single points by PySCF, in the def2-TZVPD basis with density fitting, in SMD's continuum of water at 25 °C, with SMD18's radii for Br and I and at least 2 Å for each metal. Elements past Kr have def2's scalar-relativistic core potentials, and there is no other relativity, no spin–orbit coupling and no counterpoise correction. The second continuum is C-PCM, with 1.2 times the van der Waals radii (1.32 Å for H, and at least 2.4 Å for metals) and no surface tensions. The values in a vacuum are on the same structures. There most ions with two or more negative charges don't bind their last electrons, which only the basis holds in. CCSD(T) is a composite estimate of its basis limit in a vacuum, with ωB97M-V's solvation energy added: Hartree–Fock in quadruple zeta, MP2's correlation extrapolated from triple and quadruple zeta (both by PySCF), and Psi4's DLPNO-CCSD(T) less its local MP2 in triple zeta, with its normal cut-offs, but for a tight one on pairs and looser ones on triples. The bases are jun-cc-pV(n+d)Z for H, B to F and Al to Cl, cc-pwCVnZ for the d block, and aug-cc-pwCVnZ less its highest diffuse shell for the heavier p block, with core potentials from Cu on. The d block's outer cores and the heavier p block's d shells are correlated, and other cores are frozen. On 14 small reactions of ours, the local approximation was 0.014 eV (0.6% of their mean size) from canonical CCSD(T) on average, and at most 0.04 eV (3%), and bound every complex a little too weakly.", "water": "With outer waters, a water molecule's chemical potential is the step from (H₂O)₁₂ to (H₂O)₁₃, by the means of about 16 searches of each. Without them, it's that of one molecule in the continuum, at 55.34 mol/L.", "properties": "Charges, spins and Wiberg's bond orders are of ωB97M-V's orbitals in SMD, in intrinsic atomic orbitals that are built on the free atoms' Hartree–Fock orbitals. The frontier levels are that calculation's too, where the lowest empty one is often a diffuse state, and the dipole is about the centre of mass.", "tests": "Of 464 species that were searched again with twice the starts, 13 came out over 14 kJ/mol lower with outer waters, which is 2.5 powers of ten in a constant, and 13 as much higher. The largest fall was 25 kJ/mol. Of 925 searches of outer waters on ions that had several, 1 ended over 25 kJ/mol above their middle one, or the lower of two. Such a stray is left out, but wouldn't be noticed in a complex with a ligand, which nearly always has only one. In 189 reactions with no outer waters, ωB97M-V/def2-QZVPPD was 2.9 kJ/mol from the main method on average (4.2% of their free energies' mean size). In 189 reactions with no outer waters, ωB97M-V by Psi4 was 0.9 kJ/mol from the main method on average (1.3% of their free energies' mean size).", "runs": "The runs below include those on rival forms, whose warnings needn't apply to the forms that are used."}, "results": [{"model": "with 12 outer waters", "equation": "[HfF₄(OH)₂]²⁻ + HF ⇌ [HfF₅(OH)]²⁻ + H₂O", "known_error": "We found too few measured constants of this sort to check it. As a rough guide, this is the check of our binding constants. Against 553 binding constants that were measured, or follow from measured constants, ωB97M-V's values with 12 outer waters were 2.5 powers of ten off on average (50% of their mean size), with a mean error of +1.8.", "scatter": "Independent searches of one solute's outer waters scatter by about 6 kJ/mol, which here is a standard deviation of about 1.5 in the value.", "log₁₀ K of exchange": {"ωB97M-V": 7.5, "PBE0-D3(BJ)": 6.6, "r²SCAN-D4": 6.2, "CCSD(T)": 7.6}, "agreement": "The 4 methods agree in sign, and span 1.4, or 19% of ωB97M-V's value. They share the structures and the model of the water, whose errors aren't in that spread."}, {"model": "with no outer waters", "equation": "[HfF₄(OH)₂]²⁻ + HF ⇌ [HfF₅(OH)]²⁻ + H₂O", "known_error": "We found too few measured constants of this sort to check it. As a rough guide, this is the check of our binding constants. Against 553 binding constants that were measured, or follow from measured constants, ωB97M-V's values with no outer waters were 9.3 powers of ten off on average (185% of their mean size), with a mean error of +9.3.", "log₁₀ K of exchange": {"ωB97M-V": 11.6, "PBE0-D3(BJ)": 11.6, "r²SCAN-D4": 12.1, "LC-ωPBE-D3(BJ)": 12.1, "CCSD(T)": 11.7}, "agreement": "The 5 methods agree in sign, and span 0.5, or 4% of ωB97M-V's value. They share the structures and the model of the water, whose errors aren't in that spread.", "in_another_continuum": {"ωB97M-V in C-PCM": 11.9}}], "free_energy's_parts_kJ_per_mol": {"ωB97M-V energy in a vacuum": -97.3, "ωB97M-V SMD solvation": 12.2, "B3LYP-D4 nuclear motion, with spin and symmetry": 19.0, "total with no outer waters": -66.1, "ωB97M-V change to the model with outer waters": 23.5, "total with 12 outer waters": -42.6}, "species": [{"species": "[HfF₄(OH)₂]²⁻", "spin": "singlet", "coordination_number": 6, "shape": "octahedral", "opposite_each_other": ["F and F", "F and OH", "F and OH"], "bonds_to_the_centre": [{"donor": "F", "B3LYP-D4_lengths_Å": [2.049, 2.049, 2.058, 2.059], "ωB97M-V_bond_orders": [0.56, 0.56, 0.56, 0.56]}, {"donor": "OH", "B3LYP-D4_lengths_Å": [2.072, 2.074], "ωB97M-V_bond_orders": [0.69, 0.69]}], "ωB97M-V_charges_e": {"Hf": 1.77, "F, on average": -0.65, "OH, on average": -0.58}, "most_positive_proton": {"on": "O", "ωB97M-V_charge_e": 0.384, "B3LYP-D4_bond_length_Å": 0.966}, "ωB97M-V_levels_eV": {"highest filled": -10.393, "lowest empty": 0.963}, "ωB97M-V_dipole_D": 0.35, "ωB97M-V_SMD_solvation_energy_kJ_per_mol": -861.0, "CCSD_T1_diagnostic": 0.0154, "B3LYP-D4_zero_point_energy_kJ_per_mol": 77.2, "symmetry_number": 2, "searched": {"relaxations by the learned potential": 704, "constitutions ranked by DFT": 20, "forms that DFT began to relax": 19}, "its_clusters_with_outer_waters": [{"hydrogen_bonds_given_to_the_outer_waters": 1, "hydrogen_bonds_taken_from_them": 8, "ωB97M-V_charge_on_them_e": -0.46, "B3LYP-D4_bonds_to_the_centre_Å": {"F": [2.044, 2.057, 2.067, 2.07], "OH": [2.039, 2.098]}, "ωB97M-V_chemical_potential_less_that_with_no_outer_waters_kJ_per_mol": -31.5}]}, {"species": "HF", "spin": "singlet", "most_positive_proton": {"on": "F", "ωB97M-V_charge_e": 0.511, "B3LYP-D4_bond_length_Å": 0.936}, "ωB97M-V_most_negative_donor's_charge_e": -0.51, "ωB97M-V_levels_eV": {"highest filled": -14.327, "lowest empty": 2.126}, "ωB97M-V_dipole_D": 2.17, "ωB97M-V_SMD_solvation_energy_kJ_per_mol": -17.9, "CCSD_T1_diagnostic": 0.01, "B3LYP-D4_zero_point_energy_kJ_per_mol": 23.4, "symmetry_number": 1, "searched": {"relaxations by the learned potential": 88, "constitutions ranked by DFT": 1, "forms that DFT began to relax": 1}, "its_clusters_with_outer_waters": [{"hydrogen_bonds_given_to_the_outer_waters": 1, "hydrogen_bonds_taken_from_them": 2, "ωB97M-V_charge_on_them_e": 0.17, "ωB97M-V_chemical_potential_less_that_with_no_outer_waters_kJ_per_mol": -12.1}, {"hydrogen_bonds_given_to_the_outer_waters": 1, "hydrogen_bonds_taken_from_them": 1, "ωB97M-V_charge_on_them_e": 0.16, "ωB97M-V_chemical_potential_less_that_with_no_outer_waters_kJ_per_mol": -9.1}, {"hydrogen_bonds_given_to_the_outer_waters": 1, "hydrogen_bonds_taken_from_them": 2, "ωB97M-V_charge_on_them_e": 0.17, "ωB97M-V_chemical_potential_less_that_with_no_outer_waters_kJ_per_mol": -8.6}]}, {"species": "[HfF₅(OH)]²⁻", "spin": "singlet", "coordination_number": 6, "shape": "octahedral", "opposite_each_other": ["F and F", "F and F", "F and OH"], "bonds_to_the_centre": [{"donor": "F", "B3LYP-D4_lengths_Å": [2.034, 2.036, 2.04, 2.041, 2.055], "ωB97M-V_bond_orders": [0.59, 0.58, 0.57, 0.57, 0.56]}, {"donor": "OH", "B3LYP-D4_lengths_Å": [2.071], "ωB97M-V_bond_orders": [0.69]}], "ωB97M-V_charges_e": {"Hf": 1.81, "F, on average": -0.65, "OH": -0.58}, "most_positive_proton": {"on": "O", "ωB97M-V_charge_e": 0.383, "B3LYP-D4_bond_length_Å": 0.966}, "ωB97M-V_levels_eV": {"highest filled": -10.523, "lowest empty": 0.982}, "ωB97M-V_dipole_D": 2.41, "ωB97M-V_SMD_solvation_energy_kJ_per_mol": -835.9, "CCSD_T1_diagnostic": 0.0154, "B3LYP-D4_zero_point_energy_kJ_per_mol": 51.8, "symmetry_number": 4, "searched": {"relaxations by the learned potential": 704, "constitutions ranked by DFT": 16, "forms that DFT began to relax": 5}, "B3LYP-D4_harmonic_wavenumbers_cm⁻¹": "100 106 118 142 162 169 177 207 212 219 412 427 440 446 450 484 552 3843", "B3LYP-D4_atoms_Å": "Hf 0.000 0.000 0.000; F 1.351 0.556 1.415; F -1.525 0.481 1.268; F 1.524 -0.635 -1.198; F -0.071 -1.904 0.770; F -1.352 -0.556 -1.417; O 0.073 1.917 -0.781; H -0.454 2.195 -1.542", "its_clusters_with_outer_waters": [{"hydrogen_bonds_given_to_the_outer_waters": 1, "hydrogen_bonds_taken_from_them": 9, "ωB97M-V_charge_on_them_e": -0.44, "B3LYP-D4_bonds_to_the_centre_Å": {"F": [2.027, 2.029, 2.034, 2.071, 2.082], "OH": [2.048]}, "ωB97M-V_chemical_potential_less_that_with_no_outer_waters_kJ_per_mol": -27.0}], "the_first_cluster's_B3LYP-D4_atoms_Å": "Hf 0.000 0.000 0.000; F 1.366 0.660 1.347; F -1.474 0.728 1.258; F 1.440 -0.909 -1.099; F -0.171 -1.784 1.061; F -1.462 -0.679 -1.242; O 0.151 1.761 -1.035; H -0.277 1.934 -1.905; O -0.987 4.027 0.038; H -0.517 3.211 -0.270; H -1.881 3.692 0.253; O -1.250 2.442 -3.369; H -1.307 3.398 -3.143; H -2.069 2.043 -2.991; O -3.330 2.478 0.394; H -2.755 1.801 0.817; H -4.102 2.569 0.973; O -1.255 5.095 -2.468; H -1.189 4.796 -1.524; H -2.116 5.536 -2.533; O -0.183 -1.586 3.824; H -0.249 -1.692 2.853; H -0.434 -0.647 3.973; O 3.682 -0.597 2.082; H 3.736 -1.230 1.328; H 2.889 -0.063 1.865; O 3.474 -2.425 -0.041; H 2.818 -1.881 -0.526; H 2.908 -3.022 0.502; O 1.675 -3.780 1.605; H 0.959 -3.159 1.357; H 2.003 -3.413 2.459; O 2.469 3.187 -1.052; H 1.627 2.663 -1.033; H 2.310 3.924 -0.445; O 2.482 -2.359 3.898; H 1.564 -2.006 3.977; H 2.951 -1.702 3.331; O -0.957 1.106 3.903; H -1.792 1.262 4.369; H -1.202 1.057 2.953; O -3.354 1.129 -2.080; H -2.751 0.405 -1.810; H -3.470 1.648 -1.254"}], "run_times": ["a search by a learned potential (OrbMol-v2, with a cheap continuum), with single points by B3LYP-D4 in C-PCM water in PySCF, 4 runs (2 to 14 atoms): 18 to 90 s each on 8 vCPUs (AMD EPYC).", "relaxation of the likeliest forms by B3LYP-D4 in C-PCM water, in PySCF, 6 runs (2 to 9 atoms): 16 to 288 s each on 4 vCPUs (AMD EPYC, Intel Xeon).", "a search by a learned potential (OrbMol-v2, with a cheap continuum), with single points and forces by B3LYP-D4 in C-PCM water in PySCF, 2 runs (14 to 15 atoms): 115 to 171 s each on 8 vCPUs (AMD EPYC).", "a search by a learned potential (OrbMol-v2, with a cheap continuum and a closed-shell stand-in for the centre), with single points and forces by B3LYP-D4 in C-PCM water in PySCF, 4 runs (9 to 15 atoms): 90 to 165 s each on 8 vCPUs (AMD EPYC).", "relaxation of the likeliest forms by B3LYP-D4 in C-PCM water, in PySCF (12 atoms): 84 s on 8 vCPUs (AMD EPYC).", "vibrations by B3LYP-D4 in C-PCM water, in PySCF, 4 runs (2 to 9 atoms): 5 to 239 s each on 4 vCPUs (AMD EPYC, Intel Xeon).", "def2-TZVPD single points in PySCF, in four functionals in SMD water, and in ωB97M-V also in C-PCM and a vacuum, 7 runs (2 to 9 atoms): 9 to 198 s each on 4 vCPUs (AMD EPYC).", "a search for forms with more bound waters by a learned potential (OrbMol-v2, with a cheap continuum), with single points by B3LYP-D4 in C-PCM water in PySCF, 2 runs (14 to 15 atoms): 50 to 54 s each on 8 vCPUs (AMD EPYC).", "a search of outer waters by a learned potential (OrbMol-v2, with a cheap continuum), 5 runs (38 to 45 atoms): 374 to 795 s each on 32 vCPUs (AMD EPYC, Intel Xeon).", "relaxation with outer waters by B3LYP-D4 in C-PCM water, in PySCF, 7 runs (38 to 45 atoms): 313 to 1,956 s each on 16 vCPUs (AMD EPYC, Intel Xeon).", "a search of outer waters by a learned potential (OrbMol-v2, with a cheap continuum), with a closed-shell stand-in for the centre, 2 runs (44 to 45 atoms): 822 to 978 s each on 32 vCPUs (AMD EPYC).", "vibrations with outer waters by B3LYP-D4 in C-PCM water, in PySCF, 6 runs (38 to 45 atoms): 856 to 1,988 s each on 32 vCPUs (AMD EPYC, Intel Xeon).", "def2-TZVPD single points in PySCF, in three functionals in SMD water, 2 runs (44 to 45 atoms): 775 to 791 s each on 16 vCPUs (AMD EPYC, Intel Xeon).", "def2-TZVPD single points in PySCF, in three functionals in SMD water, 3 runs (38 atoms): 551 to 857 s each on 8 vCPUs (AMD EPYC, Intel Xeon)."]}